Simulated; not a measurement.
{"formula": "NbFe2Pt", "space_group": "P4/mmm", "property": "relaxed structure and formation energy", "method": {"name": "r²SCAN", "program": "dft", "known_error": "On magnetic metals in our tests, it missed measured formation enthalpies by 0.08 eV per atom and volumes by 2% on average. Its competing phases and elements may have used any of our builds. Put on one zero, their energies agreed within 0.13 meV per atom in nine of ten, but about one magnetic run in fifty ended in another state."}, "notes": ["A learned potential took the relaxation's first steps, and DFT finished it. No distortion of lower symmetry was looked for, except any that an order of spins or orbitals brings, so the crystal may be unstable against one.", "The values with spin–orbit coupling rest on a further run, with no atom moved and the spins started along c. All the others leave it out.", "The hull is built from a list of measured and predicted phases of these elements, in the same method. Most of those were relaxed by a learned potential and then loosely by DFT, which in a few left the potential's cell as it was.", "In our tests the cohesive energies of 22 transition metals missed by 0.4 eV per atom on average, and a compound carries its elements' errors in proportion.", "The states at the Fermi level are averaged over about 0.1 eV.", "The formation energy is relative to bcc Nb, ferromagnetic bcc Fe and fcc Pt.", "Our list of phases has no other structure of this formula, so none was compared.", "r²SCAN puts the magnetic metals Cr, Fe and Co too low in energy beside many of their compounds, so one that has been made can seem unstable, most of all where that element is among its competing phases. In our tests, the formation energies of CoSb, Co₂P, Zr₂Co, HfCo₂, FeGe, FeSi and Cr₃Si lay about 0.1 to 0.2 eV per atom above measured ones, but those of Pt's alloys with Cr or Fe (CrPt₃, FePt, FePt₃ and Fe₃Pt) lay about as far below.", "r²SCAN can give a metal moments that are too large, or that the real one lacks, and can choose the wrong order."], "values": {"formation_energy_eV_per_atom": -0.196, "energy_above_hull_meV_per_atom": 159, "cohesive_energy_eV_per_atom": 5.56, "band_gap_eV": 0.0, "states_at_fermi_level_per_eV_per_atom": 0.48, "unenhanced_sommerfeld_coefficient_mJ_per_K2_per_mol_of_atoms": 1.13, "density_g_per_cm3": 11.97, "volume_Å3_per_atom": 13.86, "magnetic_order": "ferrimagnetic", "kind_of_order_is_decided_in_this_method": true, "net_moment_μB_per_formula_unit": 2.9, "formation_energy_with_spin_orbit_eV_per_atom": -0.197, "band_gap_with_spin_orbit_eV": 0.0, "states_at_fermi_level_with_spin_orbit_per_eV_per_atom": 0.5, "dimensions_of_bonding": 3, "is_polar": false, "nearest_neighbours_Å": {"Fe–Pt": 2.68, "Nb–Fe": 2.68}, "neighbours": {"Nb": "8 Fe at 2.68 Å and 4 Pt at 2.72 Å [cuboctahedron]", "Fe": "4 Nb at 2.68 Å, 4 Pt at 2.68 Å and 4 Fe at 2.72 Å [cuboctahedron]", "Pt": "8 Fe at 2.68 Å and 4 Nb at 2.72 Å [cuboctahedron]"}, "shortest_distances_of_other_pairs_Å": {"Nb–Nb": 3.73, "Pt–Pt": 3.73}, "lowest_mixture_of_other_formulas": [{"formula": "NbPt", "space_group": "P4/mmm", "share_of_atoms": 0.5, "formation_energy_eV_per_atom": -0.71, "structure_is_by_analogy": true}, {"formula": "Fe", "share_of_atoms": 0.5}], "energy_above_that_mixture_meV_per_atom": 159}, "structure": {"cell": {"a": 3.853, "c": 3.734}, "sites": [["Nb", "1a", 0, 0, 0], ["Fe", "2e", 0, 0.5, 0.5], ["Pt", "1c", 0.5, 0.5, 0]], "relaxed_in": "r²SCAN", "before_relaxation": {"source": "a calculated one from the Alexandria database", "space_group": "P4/mmm", "cell": {"a": 3.835, "c": 3.635}, "sites": [["Nb", "1a", 0, 0, 0], ["Fe", "2e", 0, 0.5, 0.5], ["Pt", "1c", 0.5, 0.5, 0]]}}, "run_times": {"relaxation_and_ground_state": ["The learned potential PET-OMat, first guess at the structure, which DFT may not use (4 atoms): 10 s on 4 vCPUs (AMD EPYC).", "r²SCAN single point, 3 runs (4 atoms, spin-polarised): from 5 s (150 k-points) to 13 s (768 k-points, light settings) on 4 vCPUs (AMD EPYC), summing to 29 s.", "r²SCAN relaxation (4 atoms, 686 k-points, spin-polarised, 5 steps): 11 s on 4 vCPUs (AMD EPYC).", "r²SCAN relaxation, 3 runs (spin-polarised): from 9 s (4 atoms, 3,920 k-points, 4 steps) to 28 s (4 atoms, 3,744 k-points, 5 steps) on 16 vCPUs, summing to 55 s.", "r²SCAN single point, 11 runs (light settings): from 5 s (4 atoms, 768 k-points) to 36 s (8 atoms, 384 k-points, spin-polarised) on 4 vCPUs, summing to 2.8 min.", "r²SCAN single point, 2 runs (8 atoms, spin-polarised): 14 s (384 k-points, light settings) and 27 s (1,960 k-points) on 16 vCPUs (Intel Xeon).", "r²SCAN single point with band energies (4 atoms, 3,920 k-points, bands at 322 k-points, spin-polarised): 14 s on 16 vCPUs (AMD EPYC).", "r²SCAN single point with density of states (4 atoms, 2,662 k-points, spin-polarised): 19 s on 4 vCPUs (AMD EPYC).", "r²SCAN+SOC single point with density of states (4 atoms, 2,662 k-points): 18 s on 16 vCPUs (AMD EPYC).", "Together these used 50 vCPU-minutes."]}}